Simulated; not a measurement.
{"what": "The passage of one Nb atom through monolayer 1H-MoS₂ with O in place of one S of the upper face.", "series": ["Metals through monolayer 1H-MoS₂ with O in place of one S of the upper face (the metal changes)", "Nb through openings in monolayer 1H-MoS₂ (the opening changes)", "Nb through sheets with O in place of one chalcogen of the upper face (the sheet changes)"], "method": "Plane-wave PAW DFT in our DFT code, with a smooth cutoff about 540 eV, Gaussian smearing of 0.01 eV, a dipole correction and a search for lower electronic states at each minimum and top. Structures, and every value that names no other method, are from r²SCAN+rVV10 on Γ alone, at its own lattice constant. The values of HSE06+rVV10, rev-vdW-DF2, RPBE are single points at those structures, and not their own minima or saddles. HSE06's rVV10 has our DFT code's own fitted damping. RPBE has no dispersion. Each value under energies includes the change that r²SCAN+rVV10 gave on a Γ-centred 3×3 k-mesh. The periodic cell is neutral, with one guest, and the sheet free-standing, with no substrate, metal film or field. Energies are static, with no zero-point or thermal terms, and with collinear spin and no spin–orbit coupling.", "search": "The learned potential PET-MAD-S 1.6 proposed the structures: it dropped the atom on up to ten spots of each face (or of one, where they're alike) and put it at 16 random places in the sheet, all within 2.4 Å of the defect's middle, and relaxed 12 ways through, of which 3 had their minima relaxed in DFT. The minima and tops given here were then relaxed in r²SCAN+rVV10, with every atom free and the cell fixed, the tops by a climbing elastic band. The atom was also dropped into the widest channel in r²SCAN+rVV10 itself. The path is the lowest over all those hops, which may be joined through copies by symmetry. Hops that looked far lower than the highest weren't climbed. No path was tried on which the atom stays behind in place of one of the sheet's, so a lower route may exist.", "lab_check": "The barriers are unchecked, as we found no measured one for a metal's passage through a known opening. Against related measurements, mostly on supported sheets or bulk crystals, r²SCAN+rVV10 missed two of our marks. Taking a top under the free atom's energy plus 0.3 eV as passable, it gave 4 of 5 reported outcomes (3 of them inferred with DFT's help), but not the only one that was blocked, Au at bilayer silica. For K on graphene it gave a binding 46% (0.46 eV) stronger, and a height just over 7% lower, than those on graphite, against marks of 25% and 7%. It met our marks on 6 bond lengths in graphene's holes (1.2% off on average; 4 are EXAFS fits of N-doped carbon powders) and on adatoms' sites and magnetism (5 of 6 right, but not Co's site).", "known_errors": "The search can miss a lower path or minimum. A second one, with other random starts and twice the effort, moved 5 of 58 random cases' barriers by over 0.1 eV: one down by 0.4 eV (53%), and four up by 8 to 14%. Another learned potential led DFT to a barrier over 0.1 eV lower in 2 of 27 (by 4 to 5%), and to such a deeper minimum in 1 of 28 (by 7% of its binding). Cells about twice as large moved 10 barriers by 0.05 eV on average (1.5% of their mean, but 45% of the smallest), and their binding energies by up to 7%, though the cases that depend most on the k-mesh weren't among them. In 4 cases VASP, on the same structures, differed by up to 0.02 eV in the barrier (at most 8%) and up to 0.13 eV in the binding energy (29% of that one).", "definitions": "A minimum counts if the guest has pulled none of the sheet's atoms from its place and lies within 3.2 Å of the defect's axis, or else only where no other was found. A landing is the lowest such one that an atom dropped from that side relaxed into, which can lie within the sheet, or at which the proposed paths stopped at over 2.1 Å from the middle on that side, if the way from there has the same top. A barrier is the path's top over that landing, so it leaves out the energy to get away again afterwards. The binding energy is the free atom's and the empty sheet's, less that of the deepest minimum that counts, which needn't lie on the path. A height is over the sheet's middle plane, as that lies about the atom. The solid metal is bcc Nb.", "empty_sheet": {"cell": "Mo27S53O1", "unstrained_lattice_constant_A": 3.172, "faces_are_alike": false, "widest_straight_channel_radius_to_the_nuclei_A": 1.78, "cell_moment_muB": {"r²SCAN+rVV10": 0.0, "HSE06+rVV10": 0.0, "rev-vdW-DF2": 0.0, "RPBE": 0.0}, "highest_filled_and_lowest_empty_level_from_the_upper_vacuum_eV": {"r²SCAN+rVV10": [-6.13, -4.46], "HSE06+rVV10": [-6.46, -4.34]}, "about": "This is the lowest form that was found from starts near the plain cut. One whose atoms have hopped to other sites could be lower.", "largest_move_as_the_opening_relaxed_A": 0.18}, "free_atom_moment_muB": {"r²SCAN+rVV10": 5.0, "HSE06+rVV10": 5.0, "rev-vdW-DF2": 5.0, "RPBE": 5.0}, "outcome": "A trap lies on the path, out of which the atom has to climb about 4.2 eV in r²SCAN+rVV10, more than the barrier from above. On the way from below the atom meets a trap, out of which it has to climb about 3.2 eV in r²SCAN+rVV10, more than the barrier from that side. In r²SCAN+rVV10 the cell's moment is 3 μB at the upper landing and 1 at the top, so the barrier assumes that the spin changes freely on the way.", "energies": {"barrier_from_above_eV": {"r²SCAN+rVV10": 2.53, "HSE06+rVV10": 2.24, "rev-vdW-DF2": 2.38, "RPBE": 2.45}, "barrier_from_below_eV": {"r²SCAN+rVV10": 1.91, "HSE06+rVV10": 1.41, "rev-vdW-DF2": 1.65, "RPBE": 1.99}, "binding_energy_eV": {"r²SCAN+rVV10": 3.3, "HSE06+rVV10": 3.52, "rev-vdW-DF2": 3.71, "RPBE": 2.64}, "top_over_the_free_atom_eV": {"r²SCAN+rVV10": -0.77, "HSE06+rVV10": -1.28, "rev-vdW-DF2": -1.33, "RPBE": -0.19}, "deepest_minimum_over_the_solid_metal_eV": {"r²SCAN+rVV10": 3.46}, "top_over_the_solid_metal_eV": {"r²SCAN+rVV10": 6.0}, "deepest_minimum_over_an_adatom_on_the_perfect_sheet_eV": {"r²SCAN+rVV10": -0.64, "HSE06+rVV10": -0.84, "rev-vdW-DF2": -0.74, "RPBE": -0.48}, "top_over_an_adatom_on_the_perfect_sheet_eV": {"r²SCAN+rVV10": 1.89, "HSE06+rVV10": 1.41, "rev-vdW-DF2": 1.64, "RPBE": 1.97}}, "agreement": {"barrier_from_above": "The 4 functionals span 0.29 eV (11% of r²SCAN+rVV10's value), and agree on the sign.", "binding_energy": "The 4 functionals span 1.07 eV (32% of r²SCAN+rVV10's value), and agree on the sign.", "top_over_the_free_atom": "The 4 functionals span 1.14 eV (148% of r²SCAN+rVV10's value), and agree on the sign."}, "landing_from_above": {"height_A": 2.18, "nearest_neighbours_A": {"O": [1.87], "S": [2.46, 2.46], "Mo": [2.58]}, "guest_hirshfeld_moment_muB": 1.5, "guest_bader_charge_e": 1.38, "sheet_bonds_opened": ["Mo–O from 2.06 to 3.15 Å"], "largest_move_of_a_sheet_atom_A": 0.77, "cell_moment_muB": {"r²SCAN+rVV10": 3.0, "HSE06+rVV10": 3.0, "rev-vdW-DF2": 1.0, "RPBE": 1.0}, "highest_filled_and_lowest_empty_level_from_the_upper_vacuum_eV": {"r²SCAN+rVV10": [-4.57, -4.25], "HSE06+rVV10": [-4.79, -4.04]}}, "landing_from_below": {"height_A": -2.95, "nearest_neighbours_A": {"S": [2.37, 2.37, 2.37], "Mo": [2.94]}, "guest_hirshfeld_moment_muB": 2.61, "guest_bader_charge_e": 1.12, "largest_move_of_a_sheet_atom_A": 0.2, "cell_moment_muB": {"r²SCAN+rVV10": 5.0, "HSE06+rVV10": 5.0, "rev-vdW-DF2": 5.0, "RPBE": 5.0}, "highest_filled_and_lowest_empty_level_from_the_upper_vacuum_eV": {"r²SCAN+rVV10": [-5.12, -4.49], "HSE06+rVV10": [-5.35, -4.37]}}, "top_of_the_path": {"height_A": -0.93, "nearest_neighbours_A": {"O": [2.01], "S": [2.32, 2.43, 2.71, 2.78], "Mo": [2.52, 2.6, 3.07, 3.13]}, "guest_hirshfeld_moment_muB": 0.18, "guest_bader_charge_e": 1.56, "sheet_bonds_opened": ["Mo–O from 2.06 to 3.25 Å", "Mo–S from 2.41 to 4.67 Å"], "sheet_bonds_made": ["Mo–S from 4.07 to 2.71 Å", "Mo–S from 4.02 to 2.59 Å"], "largest_move_of_a_sheet_atom_A": 1.46, "cell_moment_muB": {"r²SCAN+rVV10": 1.0, "HSE06+rVV10": 1.0, "rev-vdW-DF2": 1.0, "RPBE": 1.0}, "highest_filled_and_lowest_empty_level_from_the_upper_vacuum_eV": {"r²SCAN+rVV10": [-5.6, -5.17], "HSE06+rVV10": [-5.97, -5.05]}, "energy_of_bending_the_sheet_alone_eV": 7.73}, "lower_minimum_with_an_atom_of_the_sheet_out_of_its_place": {"under_the_deepest_that_counts_eV": 1.7, "height_A": 2.15, "from_the_axis_A": 0.68, "nearest_neighbours_A": {"O": [1.71], "S": [2.58, 2.58], "Mo": [2.75, 2.75, 3.22]}, "sheet_bonds_opened": ["Mo–O from 2.06 to 4.06 Å", "Mo–O from 2.06 to 4.06 Å", "Mo–O from 2.06 to 3.58 Å"]}, "path": {"about": "From above to below, in r²SCAN+rVV10, without the finer mesh. Energies count from the landing from above, and the images' include the smearing's entropy.", "steps": [{"minimum_eV": 0.0, "height_A": 2.18, "nearest_neighbours_A": {"O": [1.87], "S": [2.46, 2.46], "Mo": [2.58]}}, {"hop": "not climbed, as it looked far lower than the highest"}, {"minimum_eV": -1.7, "height_A": 2.15, "nearest_neighbours_A": {"O": [1.71], "S": [2.58, 2.58], "Mo": [2.75, 2.75, 3.22]}}, {"hop": "climbed", "top_eV": 2.49, "images_height_A": [2.15, 1.91, 1.78, 1.15, 0.45, -0.15, -0.93, -1.34, -1.31], "images_eV": [-1.7, -0.69, 0.56, 1.23, 2.09, 2.1, 2.49, 1.9, 0.64], "images_cell_moment_muB": [1.0, 1.0, 1.0, 1.0, 1.0, 1.0, 1.0, 1.0, 1.0]}, {"minimum_eV": 0.64, "height_A": -1.31, "nearest_neighbours_A": {"O": [2.12], "S": [2.23, 2.5, 2.5], "Mo": [2.55, 2.55, 3.02, 3.27]}}, {"hop": "not climbed, as it looked far lower than the highest"}, {"minimum_eV": -0.69, "height_A": -2.21, "nearest_neighbours_A": {"S": [2.17, 2.55, 2.55], "Mo": [2.71, 2.71, 3.22]}}, {"hop": "not climbed, as it looked far lower than the highest"}, {"minimum_eV": 0.65, "height_A": -2.95, "nearest_neighbours_A": {"S": [2.37, 2.37, 2.37], "Mo": [2.94]}}], "crosses_this_far_from_the_axis_A": 1.4, "higher_paths_tops_eV": [2.81, 3.11]}, "structures": {"about": "Cartesian positions in Å, from r²SCAN+rVV10, of the guest and of 24 of the sheet's atoms about its way.", "cell": [[14.276, 8.242, 0.0], [-14.276, 8.242, 0.0], [0.0, 0.0, 17.0]], "empty": ["Mo 3.16 -1.82 -0.02", "Mo 1.52 0.88 -0.08", "S 3.10 0.01 1.53", "S 3.17 0.01 -1.58", "S -4.75 2.74 1.57", "Mo -1.52 0.88 -0.08", "O 0.00 0.00 1.00", "S 0.00 0.00 -1.73", "Mo -3.17 3.65 0.00", "S -1.55 2.68 1.53", "S -1.60 2.74 -1.58", "Mo 0.00 3.64 -0.02", "S 1.55 2.68 1.53", "S 1.60 2.74 -1.58", "Mo 3.17 3.65 0.00", "Mo -3.16 -1.82 -0.02", "S -1.54 -2.68 1.53", "S -1.57 -2.75 -1.58", "Mo 0.00 -1.75 -0.08", "S 1.54 -2.68 1.53", "S 1.57 -2.75 -1.58", "Mo -4.74 0.92 0.00", "S -3.10 0.01 1.53", "S -3.17 0.01 -1.58"], "landing_from_above": ["Nb -0.95 0.55 2.24", "Mo 3.19 -1.84 -0.02", "Mo 1.61 0.86 0.06", "S 3.24 -0.03 1.57", "S 3.16 0.02 -1.55", "S -4.77 2.75 1.48", "Mo -1.82 1.05 -0.14", "O 0.52 -0.30 1.47", "S -0.07 0.04 -1.45", "Mo -3.18 3.72 -0.06", "S -1.61 2.83 1.60", "S -1.57 2.86 -1.63", "Mo 0.00 3.67 0.03", "S 1.57 2.70 1.60", "S 1.59 2.70 -1.50", "Mo 3.16 3.64 0.04", "Mo -3.18 -1.84 0.03", "S -1.55 -2.71 1.60", "S -1.55 -2.72 -1.50", "Mo 0.06 -1.83 0.06", "S 1.65 -2.79 1.57", "S 1.57 -2.74 -1.55", "Mo -4.81 0.89 -0.06", "S -3.26 -0.02 1.60", "S -3.26 -0.07 -1.63"], "landing_from_below": ["Nb -1.65 0.95 -3.09", "Mo 3.16 -1.82 -0.02", "Mo 1.54 0.89 -0.09", "S 3.09 0.01 1.53", "S 3.20 0.01 -1.58", "S -4.74 2.74 1.56", "Mo -1.51 0.87 -0.16", "O -0.01 0.01 0.92", "S 0.11 -0.07 -1.88", "Mo -3.19 3.66 -0.01", "S -1.55 2.65 1.45", "S -1.59 2.87 -1.69", "Mo 0.02 3.66 -0.04", "S 1.55 2.68 1.52", "S 1.62 2.75 -1.59", "Mo 3.17 3.65 0.01", "Mo -3.15 -1.85 -0.04", "S -1.54 -2.68 1.52", "S -1.57 -2.78 -1.59", "Mo 0.00 -1.78 -0.09", "S 1.54 -2.68 1.53", "S 1.59 -2.78 -1.58", "Mo -4.76 0.93 -0.01", "S -3.07 0.02 1.45", "S -3.28 -0.05 -1.69"], "top_of_the_path": ["Nb -0.66 1.04 -1.13", "Mo 3.26 -1.90 -0.11", "Mo 1.80 0.70 -0.34", "S 3.16 -0.08 1.45", "S 3.46 -0.13 -1.75", "S -4.74 2.68 1.66", "Mo -2.75 1.63 0.15", "O 0.05 0.01 0.44", "S 0.55 -0.49 -2.39", "Mo -3.17 4.07 0.20", "S -1.55 2.97 1.70", "S -1.70 3.19 -1.55", "Mo -0.01 3.81 0.01", "S 1.53 2.52 1.35", "S 1.42 2.68 -1.72", "Mo 3.11 3.57 -0.09", "Mo -3.14 -1.88 -0.06", "S -1.44 -2.62 1.42", "S -1.60 -2.82 -1.68", "Mo 0.10 -1.88 -0.32", "S 1.57 -2.67 1.41", "S 1.74 -2.95 -1.68", "Mo -5.01 0.65 0.10", "S -3.25 -0.12 1.64", "S -3.18 -0.03 -1.60"]}, "run_times": ["relaxation with r²SCAN+rVV10 in our DFT code (3 atoms): 6 s on 8 vCPUs (AMD EPYC).", "starting structures, relaxed by the learned potential PET-MAD-S 1.6 (81 atoms): 47 s on 4 vCPUs (AMD EPYC).", "r²SCAN+rVV10 relaxations in our DFT code, with searches for lower electronic states, 20 runs (81 to 82 atoms): 110 to 2,617 s each on 16 vCPUs (AMD EPYC, AMD EPYC 9755, Intel Xeon).", "a search for resting places and paths, by the learned potential PET-MAD-S 1.6 (82 atoms): 2,530 s on 8 vCPUs (AMD EPYC).", "r²SCAN+rVV10 climbing elastic band in our DFT code, with a search for lower electronic states at its top, 4 runs (82 atoms): 1,450 to 4,798 s each on 16 vCPUs (AMD EPYC, Intel Xeon).", "single points in our DFT code, with searches for lower electronic states, by r²SCAN+rVV10, rev-vdW-DF2, RPBE, 5 runs (1 to 82 atoms): 75 to 2,846 s each on 16 vCPUs (AMD EPYC, Intel Xeon).", "HSE06+rVV10 single point in our DFT code, started from r²SCAN+rVV10's, with searches for lower electronic states, 3 runs (82 atoms): 1,634 to 5,601 s each on 16 vCPUs (Intel Xeon).", "single points in our DFT code, with searches for lower electronic states, by r²SCAN+rVV10 (81 atoms): 418 s on 16 vCPUs (Intel Xeon).", "HSE06+rVV10 single point in our DFT code, started from r²SCAN+rVV10's, with searches for lower electronic states (1 atoms): 41 s on one H100.", "HSE06+rVV10 single point in our DFT code, started from r²SCAN+rVV10's, with searches for lower electronic states (81 atoms): 45 s on one H200.", "r²SCAN+rVV10 relaxation of the solid metal in our DFT code (1 atoms): 9 s on 8 vCPUs (AMD EPYC)."]}